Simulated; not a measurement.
{"formula": "K3(AsF6)Cl2", "space_group": "C2/m", "property": "relaxed structure and formation energy", "method": {"name": "r²SCAN", "program": "dft", "known_error": "On oxides and halides in our tests, it missed measured formation enthalpies by 0.07 eV per atom and volumes by 1% on average. Its competing phases and elements may have used any of our builds. Put on one zero, their energies agreed within 0.13 meV per atom in nine of ten, but about one magnetic run in fifty ended in another state."}, "notes": ["A learned potential took the relaxation's first steps, and DFT finished it. No distortion of lower symmetry was looked for, except any that an order of spins or orbitals brings, so the crystal may be unstable against one.", "The hull is built from a list of measured and predicted phases of these elements, in the same method. Most of those were relaxed by a learned potential and then loosely by DFT, which in a few left the potential's cell as it was.", "A label such as K1 counts that element's sites, in the structure's order.", "The formation energy is relative to bcc K, black As (not its usual form), Cl₂ molecules and F₂ molecules.", "Our list of phases has no other structure of this formula, so none was compared.", "The gap of a halide in r²SCAN is typically 25 to 35% too narrow, by our tests."], "values": {"formation_energy_eV_per_atom": -2.45, "energy_above_hull_meV_per_atom": 59, "cohesive_energy_eV_per_atom": 3.56, "band_gap_eV": 4.06, "gap_is_direct": true, "least_direct_gap_eV": 4.06, "density_g_per_cm3": 2.42, "volume_Å3_per_atom": 21.55, "magnetic_order": "none", "dimensions_of_bonding": 3, "is_polar": false, "nearest_neighbours_Å": {"As–F": 1.74, "K–F": 2.84, "K–Cl": 2.94}, "neighbours": {"K1": "4 F at 2.84 Å and 2 Cl at 2.94 Å", "K2": "4 F (2 at 3.00 and 2 at 3.36 Å) and 4 Cl (2 at 3.05 and 2 at 3.12 Å) [distorted KF₄Cl₄ hexagonal bipyramid]", "As": "6 F at 1.74 Å [AsF₆ octahedron]", "Cl": "5 K (1 at 2.94, 2 at 3.05 and 2 at 3.12 Å)", "F1": "1 As at 1.74 Å and 2 K at 3.00 Å", "F2": "1 As at 1.74 Å and 2 K at 2.84 and 3.36 Å"}, "shortest_distances_of_other_pairs_Å": {"K–K": 3.71}, "lowest_mixture_of_other_formulas": [{"formula": "KAsF6", "space_group": "R-3", "share_of_atoms": 0.667, "formation_energy_eV_per_atom": -2.645, "structure_is_from": "the Materials Project"}, {"formula": "KCl", "space_group": "Fm-3m", "share_of_atoms": 0.333, "formation_energy_eV_per_atom": -2.238, "structure_is_from": "the Materials Project"}], "energy_above_that_mixture_meV_per_atom": 59}, "structure": {"cell": {"a": 14.949, "b": 7.419, "c": 4.664, "beta": 89.73}, "sites": [["K", "2a", 0, 0, 0], ["K", "4f", 0.25, 0.25, 0.5], ["As", "2d", 0, 0.5, 0.5], ["Cl", "4i", 0.1968, 0, 0.9919], ["F", "4i", 0.3978, 0, 0.3222], ["F", "8j", 0.0412, 0.332, 0.2737]], "relaxed_in": "r²SCAN", "before_relaxation": {"source": "a calculated one from the Alexandria database", "space_group": "C2/m", "cell": {"a": 15.201, "b": 7.537, "c": 4.723, "beta": 90.96}, "sites": [["K", "2a", 0, 0, 0], ["K", "4f", 0.25, 0.25, 0.5], ["As", "2d", 0, 0.5, 0.5], ["Cl", "4i", 0.1957, 0, 0.9851], ["F", "4i", 0.3989, 0, 0.3064], ["F", "8j", 0.0433, 0.3309, 0.2791]]}}, "notes_on_the_results": {"notes": ["No moments survive from a start with parallel spins.", "The band gap is direct, at Γ."]}, "run_times": {"relaxation_and_ground_state": ["The learned potential PET-MAD, first guess at the structure, which DFT may not use (12 atoms): 34 s on 4 vCPUs (Intel Xeon).", "r²SCAN single point, 2 runs (12 atoms): 17 s (150 k-points) and 18 s (36 k-points, spin-polarised) on 4 vCPUs (Intel Xeon).", "r²SCAN relaxation (12 atoms, 36 k-points, 7 steps): 15 s on 4 vCPUs (AMD EPYC).", "r²SCAN single point with band energies, 2 runs (12 atoms, 36 k-points): 9 s (bands at 5 k-points) and 13 s (bands at 60 k-points) on 4 vCPUs.", "Together these used 7.1 vCPU-minutes."]}}